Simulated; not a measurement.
{"material": "Rh₂Ge on GaN(10-10)", "family": "contacts to nitride semiconductors", "design": {"semiconductor": "GaN", "face": "(10-10)", "contact": "Rh2Ge"}, "name": "Rh₂Ge on GaN(10-10)", "semiconductor": "GaN", "semiconductor_face": "(10-10)", "contact": "Rh2Ge", "contact_structure": "Co₂Si type", "contact_space_group": "Pnma", "spin": "none, so any magnetic order is left out", "terminating_element": null, "segregated_element": null, "method": "Periodic cells of alternating semiconductor and contact, each with two interfaces and its own orientation of the contact, which takes the strain. The learned potential PET-MAD chose each cell's endings and arrangement. Our DFT code then relaxed all but the semiconductor's middle in r²SCAN (PAW, 480 eV). A barrier joins r²SCAN's Fermi level to the bulk's HSE06 band edges through the electrostatic potential in that middle, with spin–orbit coupling in the valence edge. It and the interface energy are means of the cell's two interfaces. The interface energy is against the bulk semiconductor and the strained contact, whose strain energy is the learned potential's, at the chemical potentials given, which are in the middle of any range that is left free, and against the pure element for any added atoms. That with no reservoir has each cell at the potentials that favour it least, of those that the two crystals allow. A relaxation has settled once its forces are under 0.12 eV/Å and the next step promises under 0.03 eV, or once they are under 0.35 eV/Å and two steps have gained under 0.03 eV.", "check_against_measurements": {"summary": "This method failed its comparison with measurements on such contacts. Against published electron barriers of 13 contacts on GaN and AlN, it was 1.16 eV off (root mean square), though studies of n-type and p-type layers differ by more than that among themselves. Within one study, the difference between two contacts was 1.00 eV off, which is worse than the 0.42 eV of predicting none. AlGaN₂, BN, most compounds and interface energies are unchecked. That comparison came before the search was made to favour stoichiometric faces, and a rerun of most of its cases was still worse than predicting none. The calculated gaps of GaN and AlN are 3.15 and 5.61 eV, against a measured 3.43 (Liu et al., MRS Proceedings) and 6.02 (Physical Review B 82, 075208, 2010). So these values are this method's, and aren't known to be a real contact's.", "properties": {}}, "notes": ["with one cell, the barrier is that of the arrangement found, and another search could give a different one", "every interface is clean and at 0 K; the search lets the outer 3 to 4 Å of each crystal mix, which for a reactive metal can take up most or all of the contact, as that may be only 11 Å thick", "the search is short and can miss the lowest arrangement, and the barriers have no image lowering or band bending", "the k-mesh is shifted to leave out the zone's centre, so states at a band's very edge aren't sampled; a negative barrier means that the Fermi level lies in the band, and its size is rough", "VASP supplied the band edges' small steps from the k-mesh to the true extrema, and the spin–orbit shift", "in choosing the cells, any more or less N than a stoichiometric face has was priced at whichever end of the semiconductor's range of chemical potentials favours it least"], "electron_barrier_eV": 1.43, "hole_barrier_eV": 1.72, "hse06_band_gap_eV": 3.15, "interface_energy_J_per_m2": 1.64, "interface_energy_with_no_reservoir_J_per_m2": 1.9, "values_are": "means over the cells", "cells_without_a_result": 0, "barrier_standard_error_eV": 0.27, "barrier_standard_error_is": "from the 0.27 eV by which such a contact's cells usually scatter", "chemical_potentials_against_the_elements_eV": {"Ga": -0.65, "N": -0.65, "Rh": -0.35, "Ge": -0.7}, "cells": [{"contact_face": "(001)", "contact_strains_percent": [6.0, -5.4], "area_angstrom2": 66.2, "formula": "Ga64Ge24N64Rh42", "electron_barrier_eV": 1.43, "hole_barrier_eV": 1.72, "interface_energy_J_per_m2": 1.64, "k_mesh": [6, 2, 1], "largest_force_eV_per_angstrom": 0.092, "relaxation_settled": true, "thickest_mixed_layer_angstrom": 0.0, "contact_atoms": 66, "contact_atoms_over_3.6_angstrom_from_the_semiconductors": 46, "structure_from_the_learned_potential": {"lattice_angstrom": [[0.0, 5.194, 0.0], [-12.754, 0.0, 0.0], [-2.129, 0.019, 36.984]], "species": ["Rh", "Rh", "Rh", "Rh", "Rh", "Rh", "Ge", "Ge", "Ge", "Rh", "Rh", "Rh", "Rh", "Rh", "Rh", "Ge", "Ge", "Ge", "Ga", "N", "Ga", "Ga", "N", "N", "Ga", "N", "Ga", "Ga", "N", "N", "N", "N", "Ga", "Ga", "N", "N", "Ga", "Ga", "Ga", "Ga", "N", "N", "N", "Ga", "N", "N", "N", "Ga", "Ga", "Ga", "Ga", "N", "Ga", "N", "Ga", "N", "Ga", "N", "Ga", "N", "Ga", "N", "Ga", "N", "Ga", "N", "Ga", "N", "Ga", "N", "Ga", "N", "Ga", "N", "Ga", "N", "Ga", "N", "Ga", "N", "Ga", "N", "Ga", "N", "Ga", "N", "Ga", "N", "Ga", "N", "Ga", "N", "Ga", "N", "Ga", "N", "Ga", "N", "Ga", "N", "Ga", "N", "Ga", "N", "Ga", "N", "Ga", "N", "Ga", "N", "Ga", "N", "Ga", "N", "Ga", "Ga", "Ga", "N", "N", "N", "Ga", "N", "N", "N", "Ga", "Ga", "Ga", "Ga", "N", "N", "Ga", "Ga", "N", "N", "N", "N", "Ga", "Ga", "N", "Ga", "N", "N", "Ga", "Ga", "N", "Ga", "Ge", "Ge", "Ge", "Rh", "Rh", "Rh", "Rh", "Rh", "Rh", "Ge", "Ge", "Ge", "Rh", "Rh", "Rh", "Rh", "Rh", "Rh", "Ge", "Ge", "Ge", "Rh", "Rh", "Rh", "Rh", "Rh", "Rh", "Ge", "Ge", "Ge", "Rh", "Rh", "Rh", "Rh", "Rh", "Rh", "Ge", "Ge", "Ge", "Rh", "Rh", "Rh", "Rh", "Rh", "Rh", "Ge", "Ge", "Ge"], "cartesian_positions_angstrom": [[-1.59, 1.049, -15.146], [-5.933, 1.102, -15.043], [-10.011, 1.097, -15.055], [-1.593, 3.618, -14.478], [-5.944, 3.675, -14.334], [-9.999, 3.671, -14.339], [-7.976, 0.086, -13.683], [-12.164, 4.782, -13.479], [-3.791, 4.784, -13.474], [-3.71, 2.11, -13.369], [-12.237, 2.108, -13.365], [-1.601, 0.304, -12.583], [-10.106, 0.411, -12.374], [-5.852, 0.414, -12.368], [-7.974, 3.45, -12.071], [-1.597, 2.682, -12.052], [-5.55, 2.805, -11.892], [-10.396, 2.808, -11.893], [-1.596, 5.208, -10.192], [-1.595, 3.213, -10.178], [-11.098, 5.228, -10.146], [-4.848, 5.228, -10.144], [-4.851, 3.255, -10.109], [-11.093, 3.255, -10.108], [-7.972, 5.195, -10.07], [-7.971, 3.285, -9.935], [-3.22, 2.573, -9.271], [-12.722, 2.573, -9.271], [-12.732, 0.622, -9.252], [-3.214, 0.622, -9.252], [-9.545, 0.666, -9.137], [-6.399, 0.666, -9.135], [-9.54, 2.601, -9.105], [-6.402, 2.601, -9.104], [-3.192, 3.224, -7.422], [0.002, 3.224, -7.422], [-12.748, 5.184, -7.388], [-3.195, 5.184, -7.388], [-9.56, 5.19, -7.307], [-6.383, 5.19, -7.306], [-9.57, 3.243, -7.29], [-6.373, 3.243, -7.289], [-1.595, 0.63, -6.476], [-1.594, 2.593, -6.478], [-11.176, 0.638, -6.44], [-4.767, 0.638, -6.44], [-7.972, 0.645, -6.404], [-11.182, 2.594, -6.431], [-4.76, 2.594, -6.43], [-7.971, 2.597, -6.393], [-4.778, 0.0, -4.594], [-4.776, 3.238, -4.6], [-1.594, 0.002, -4.614], [-1.595, 3.232, -4.631], [-11.164, 0.0, -4.594], [-11.167, 3.238, -4.6], [-7.971, -0.001, -4.574], [-7.971, 3.243, -4.575], [-6.377, 2.599, -3.682], [-6.377, 0.642, -3.682], [-3.188, 2.599, -3.682], [-3.188, 0.642, -3.682], [0.0, 2.599, -3.682], [0.0, 0.642, -3.682], [-9.565, 2.599, -3.682], [-9.565, 0.642, -3.682], [-3.188, 0.002, -1.841], [-3.188, 3.239, -1.841], [0.0, 0.002, -1.841], [0.0, 3.239, -1.841], [-9.565, 0.002, -1.841], [-9.565, 3.239, -1.841], [-6.377, 0.002, -1.841], [-6.377, 3.239, -1.841], [-4.783, 2.599, -0.92], [-4.783, 0.642, -0.92], [-1.594, 2.599, -0.92], [-1.594, 0.642, -0.92], [-11.16, 2.599, -0.92], [-11.16, 0.642, -0.92], [-7.971, 2.599, -0.92], [-7.971, 0.642, -0.92], [-1.594, 0.002, 0.92], [-1.594, 3.239, 0.92], [-11.16, 0.002, 0.92], [-11.16, 3.239, 0.92], [-7.971, 0.002, 0.92], [-7.971, 3.239, 0.92], [-4.783, 0.002, 0.92], [-4.783, 3.239, 0.92], [-3.188, 2.599, 1.841], [-3.188, 0.642, 1.841], [0.0, 2.599, 1.841], [0.0, 0.642, 1.841], [-9.565, 2.599, 1.841], [-9.565, 0.642, 1.841], [-6.377, 2.599, 1.841], [-6.377, 0.642, 1.841], [0.0, 0.002, 3.682], [0.0, 3.239, 3.682], [-9.565, 0.002, 3.682], [-9.565, 3.239, 3.682], [-6.377, 0.002, 3.682], [-6.377, 3.239, 3.682], [-3.188, 0.002, 3.682], [-3.188, 3.239, 3.682], [-1.594, 2.598, 4.574], [-1.595, 0.648, 4.575], [-11.155, 2.6, 4.594], [-11.153, 0.644, 4.599], [-7.97, 2.601, 4.614], [-7.972, 0.638, 4.63], [-4.787, 2.6, 4.594], [-4.79, 0.643, 4.599], [-1.594, 5.2, 6.394], [-11.137, 5.198, 6.431], [-4.804, 5.198, 6.431], [-1.593, 3.25, 6.404], [-11.143, 3.243, 6.44], [-4.798, 3.242, 6.44], [-7.971, 5.197, 6.478], [-7.971, 3.235, 6.475], [-12.749, 0.656, 7.29], [-3.193, 0.655, 7.29], [-0.005, 2.603, 7.307], [-3.181, 2.603, 7.307], [-6.37, 2.597, 7.387], [-9.57, 2.597, 7.387], [-6.374, 0.636, 7.421], [-9.568, 0.636, 7.421], [-0.024, 5.212, 9.106], [-3.161, 5.212, 9.106], [-3.166, 3.277, 9.135], [-0.021, 3.276, 9.136], [-6.353, 3.234, 9.25], [-9.588, 3.234, 9.251], [-6.344, 5.185, 9.27], [-9.596, 5.185, 9.271], [-1.592, 0.703, 9.938], [-1.594, 2.614, 10.072], [-4.715, 0.675, 10.107], [-11.226, 0.674, 10.109], [-11.221, 2.645, 10.142], [-4.72, 2.646, 10.141], [-7.97, 0.633, 10.178], [-7.97, 2.625, 10.19], [-4.014, 0.23, 11.89], [-11.923, 0.227, 11.894], [-7.966, 0.104, 12.051], [-1.594, 0.87, 12.074], [-3.714, 3.029, 12.363], [-12.213, 3.026, 12.369], [-7.959, 2.918, 12.58], [-5.854, 4.729, 13.368], [-10.078, 4.724, 13.363], [-10.154, 2.205, 13.473], [-5.769, 2.208, 13.475], [-1.587, 2.708, 13.68], [-3.613, 1.095, 14.331], [-12.315, 1.095, 14.335], [-7.97, 1.04, 14.478], [-3.628, 3.716, 15.04], [-12.305, 3.716, 15.051], [-7.968, 3.665, 15.143], [-10.107, 4.861, 15.835], [-1.591, 4.897, 15.784], [-5.837, 4.856, 15.844], [-10.128, 2.083, 15.993], [-1.59, 2.064, 16.08], [-5.814, 2.082, 15.993], [-12.209, 0.36, 17.154], [-3.734, 0.354, 17.142], [-7.974, 0.341, 17.192], [-12.224, 2.773, 17.349], [-3.718, 2.77, 17.326], [-7.972, 2.729, 17.382], [-10.103, 3.93, 18.145], [-1.594, 3.946, 18.145], [-5.842, 3.929, 18.158], [-10.098, 1.351, 18.833], [-1.59, 1.334, 18.833], [-5.85, 1.333, 18.822], [-12.224, 0.175, 19.63], [-3.722, 0.131, 19.598], [-7.976, 0.172, 19.657], [-12.237, 2.956, 19.828], [-3.718, 2.938, 19.792], [-7.958, 2.952, 19.839], [-10.102, 4.664, 20.898], [-1.568, 4.677, 20.985], [-5.878, 4.678, 20.989], [-10.102, 2.302, 21.2], [-1.583, 2.262, 21.146], [-5.854, 2.259, 21.14]]}, "structure_relaxed_in_r2scan": {"lattice_angstrom": [[0.0, 5.194, 0.0], [-12.754, 0.0, 0.0], [-2.126, 0.02, 36.978]], "species": ["Rh", "Rh", "Rh", "Rh", "Rh", "Rh", "Ge", "Ge", "Ge", "Rh", "Rh", "Rh", "Rh", "Rh", "Rh", "Ge", "Ge", "Ge", "Ga", "N", "Ga", "Ga", "N", "N", "Ga", "N", "Ga", "Ga", "N", "N", "N", "N", "Ga", "Ga", "N", "N", "Ga", "Ga", "Ga", "Ga", "N", "N", "N", "Ga", "N", "N", "N", "Ga", "Ga", "Ga", "Ga", "N", "Ga", "N", "Ga", "N", "Ga", "N", "Ga", "N", "Ga", "N", "Ga", "N", "Ga", "N", "Ga", "N", "Ga", "N", "Ga", "N", "Ga", "N", "Ga", "N", "Ga", "N", "Ga", "N", "Ga", "N", "Ga", "N", "Ga", "N", "Ga", "N", "Ga", "N", "Ga", "N", "Ga", "N", "Ga", "N", "Ga", "N", "Ga", "N", "Ga", "N", "Ga", "N", "Ga", "N", "Ga", "N", "Ga", "N", "Ga", "N", "Ga", "N", "Ga", "Ga", "Ga", "N", "N", "N", "Ga", "N", "N", "N", "Ga", "Ga", "Ga", "Ga", "N", "N", "Ga", "Ga", "N", "N", "N", "N", "Ga", "Ga", "N", "Ga", "N", "N", "Ga", "Ga", "N", "Ga", "Ge", "Ge", "Ge", "Rh", "Rh", "Rh", "Rh", "Rh", "Rh", "Ge", "Ge", "Ge", "Rh", "Rh", "Rh", "Rh", "Rh", "Rh", "Ge", "Ge", "Ge", "Rh", "Rh", "Rh", "Rh", "Rh", "Rh", "Ge", "Ge", "Ge", "Rh", "Rh", "Rh", "Rh", "Rh", "Rh", "Ge", "Ge", "Ge", "Rh", "Rh", "Rh", "Rh", "Rh", "Rh", "Ge", "Ge", "Ge"], "cartesian_positions_angstrom": [[-1.597, 1.066, -15.136], [-5.948, 1.103, -15.047], [-10.001, 1.099, -15.055], [-1.591, 3.626, -14.41], [-5.913, 3.67, -14.317], [-10.036, 3.669, -14.312], [-7.974, 0.022, -13.676], [-12.176, 4.764, -13.486], [-3.77, 4.766, -13.487], [-3.71, 2.069, -13.371], [-12.237, 2.061, -13.365], [-1.598, 0.316, -12.554], [-10.094, 0.434, -12.378], [-5.849, 0.431, -12.376], [-7.97, 3.392, -12.047], [-1.596, 2.674, -12.066], [-5.527, 2.809, -11.9], [-10.417, 2.811, -11.9], [-1.595, 5.22, -10.177], [-1.595, 3.228, -10.19], [-11.09, 5.24, -10.156], [-4.854, 5.24, -10.155], [-4.859, 3.266, -10.106], [-11.084, 3.267, -10.107], [-7.972, 5.206, -10.088], [-7.972, 3.3, -9.92], [-3.224, 2.585, -9.286], [-12.72, 2.585, -9.286], [-12.726, 0.636, -9.243], [-3.217, 0.636, -9.242], [-9.542, 0.676, -9.125], [-6.402, 0.676, -9.124], [-9.542, 2.612, -9.107], [-6.401, 2.612, -9.106], [-3.192, 3.231, -7.421], [0.002, 3.231, -7.421], [-12.746, 5.191, -7.396], [-3.197, 5.19, -7.396], [-9.56, 5.197, -7.313], [-6.383, 5.197, -7.312], [-9.57, 3.251, -7.28], [-6.372, 3.251, -7.28], [-1.595, 0.635, -6.474], [-1.594, 2.596, -6.487], [-11.177, 0.642, -6.434], [-4.766, 0.642, -6.434], [-7.972, 0.649, -6.396], [-11.184, 2.597, -6.436], [-4.759, 2.597, -6.436], [-7.972, 2.599, -6.395], [-4.778, 0.001, -4.598], [-4.775, 3.24, -4.595], [-1.594, 0.002, -4.621], [-1.594, 3.234, -4.628], [-11.164, 0.001, -4.599], [-11.167, 3.239, -4.595], [-7.971, -0.001, -4.578], [-7.971, 3.244, -4.568], [-6.377, 2.599, -3.682], [-6.377, 0.642, -3.682], [-3.188, 2.599, -3.682], [-3.188, 0.642, -3.682], [0.0, 2.599, -3.682], [0.0, 0.642, -3.682], [-9.565, 2.599, -3.682], [-9.565, 0.642, -3.682], [-3.188, 0.002, -1.841], [-3.188, 3.239, -1.841], [0.0, 0.002, -1.841], [0.0, 3.239, -1.841], [-9.565, 0.002, -1.841], [-9.565, 3.239, -1.841], [-6.377, 0.002, -1.841], [-6.377, 3.239, -1.841], [-4.783, 2.599, -0.92], [-4.783, 0.642, -0.92], [-1.594, 2.599, -0.92], [-1.594, 0.642, -0.92], [-11.16, 2.599, -0.92], [-11.16, 0.642, -0.92], [-7.971, 2.599, -0.92], [-7.971, 0.642, -0.92], [-1.594, 0.002, 0.92], [-1.594, 3.239, 0.92], [-11.16, 0.002, 0.92], [-11.16, 3.239, 0.92], [-7.971, 0.002, 0.92], [-7.971, 3.239, 0.92], [-4.783, 0.002, 0.92], [-4.783, 3.239, 0.92], [-3.188, 2.599, 1.841], [-3.188, 0.642, 1.841], [0.0, 2.599, 1.841], [0.0, 0.642, 1.841], [-9.565, 2.599, 1.841], [-9.565, 0.642, 1.841], [-6.377, 2.599, 1.841], [-6.377, 0.642, 1.841], [0.0, 0.002, 3.682], [0.0, 3.239, 3.682], [-9.565, 0.002, 3.682], [-9.565, 3.239, 3.682], [-6.377, 0.002, 3.682], [-6.377, 3.239, 3.682], [-3.188, 0.002, 3.682], [-3.188, 3.239, 3.682], [-1.594, 2.598, 4.578], [-1.594, 0.649, 4.568], [-11.155, 2.599, 4.599], [-11.152, 0.644, 4.594], [-7.971, 2.601, 4.621], [-7.971, 0.638, 4.627], [-4.787, 2.599, 4.599], [-4.79, 0.644, 4.594], [-1.594, 5.201, 6.395], [-11.135, 5.199, 6.436], [-4.806, 5.199, 6.436], [-1.593, 3.251, 6.396], [-11.142, 3.244, 6.434], [-4.799, 3.244, 6.433], [-7.971, 5.198, 6.488], [-7.971, 3.237, 6.473], [-12.748, 0.66, 7.28], [-3.193, 0.66, 7.279], [-0.005, 2.606, 7.313], [-3.182, 2.606, 7.312], [-6.368, 2.6, 7.396], [-9.573, 2.6, 7.396], [-6.374, 0.641, 7.42], [-9.568, 0.641, 7.421], [-0.023, 5.218, 9.107], [-3.164, 5.218, 9.107], [-3.163, 3.282, 9.123], [-0.023, 3.282, 9.124], [-6.348, 3.242, 9.242], [-9.592, 3.242, 9.242], [-6.342, 5.192, 9.286], [-9.599, 5.191, 9.286], [-1.593, 0.713, 9.919], [-1.594, 2.619, 10.087], [-4.706, 0.68, 10.106], [-11.234, 0.68, 10.106], [-11.229, 2.653, 10.156], [-4.711, 2.653, 10.154], [-7.97, 0.642, 10.19], [-7.97, 2.634, 10.177], [-4.038, 0.226, 11.9], [-11.903, 0.229, 11.901], [-7.969, 0.092, 12.068], [-1.596, 0.813, 12.047], [-3.718, 3.042, 12.377], [-12.222, 3.046, 12.378], [-7.966, 2.928, 12.554], [-5.856, 4.684, 13.372], [-10.081, 4.675, 13.366], [-10.142, 2.184, 13.486], [-5.794, 2.186, 13.488], [-1.59, 2.639, 13.675], [-3.65, 1.09, 14.318], [-12.28, 1.09, 14.314], [-7.975, 1.047, 14.412], [-3.618, 3.718, 15.046], [-12.319, 3.715, 15.055], [-7.966, 3.682, 15.136], [-10.11, 4.865, 15.843], [-1.589, 4.876, 15.812], [-5.837, 4.864, 15.856], [-10.111, 2.09, 16.011], [-1.587, 2.041, 16.074], [-5.828, 2.091, 16.011], [-12.213, 0.35, 17.16], [-3.724, 0.348, 17.15], [-7.978, 0.357, 17.194], [-12.215, 2.767, 17.335], [-3.722, 2.766, 17.314], [-7.972, 2.745, 17.364], [-10.1, 3.915, 18.155], [-1.591, 3.918, 18.155], [-5.847, 3.919, 18.172], [-10.099, 1.321, 18.824], [-1.592, 1.318, 18.824], [-5.845, 1.322, 18.807], [-12.23, 0.17, 19.643], [-3.719, 0.149, 19.615], [-7.969, 0.17, 19.665], [-12.232, 2.948, 19.818], [-3.713, 2.955, 19.784], [-7.967, 2.947, 19.829], [-10.105, 4.64, 20.904], [-1.579, 4.687, 20.968], [-5.864, 4.69, 20.968], [-10.103, 2.281, 21.167], [-1.582, 2.269, 21.135], [-5.853, 2.269, 21.123]]}}], "notes_on_the_results": {"notes": ["the search could add or remove atoms at the chemical potentials given, as if from a reservoir, and the interface energy includes what that gained; had the two crystals been their only source, with pure elements left over, the same cells would give 1.90 J/m², or less if those elements reacted in turn"]}, "run_times": ["structure search with the learned potential PET-MAD (194 atoms): 819 s on 16 vCPUs (AMD EPYC).", "r²SCAN relaxation in our DFT code (194 atoms): 484 s on 16 vCPUs (AMD EPYC).", "r²SCAN single point in our DFT code (194 atoms): 816 s on 16 vCPUs (AMD EPYC)."]}